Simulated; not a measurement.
{"formula": "BaAgScSe3", "space_group": "P2_1/m", "property": "point defect", "of": {"defect": "Sc vacancy"}, "method": {"name": "r²SCAN+rVV10 supercell at one k-point, searched from several starting structures in PBEsol, corrected for its size, and set against HSE06's band edges", "program": "VASP 6.6.1, with our DFT code for the band edges and the permittivity, and pydefect 0.10.1 for the correction", "known_error": "This sort of defect wasn't checked systematically, but donors' levels deeper than 0.1 eV were 0.4 eV from measured ones on average, and anion vacancies' 0.6 eV, and localised holes were up to 0.8 eV too deep; formation energies were 0.5 eV off for Schottky and Frenkel pairs, nearly all in halides, and a like calculation of neutral oxygen vacancies was 0.8 eV off."}, "notes": ["Charges from +1 to −3 were calculated, in a supercell of 48 atoms whose images lie 10.5 Å apart. There, at one mean-value k-point, away from Γ, VASP relaxed 33 defect structures with PBEsol, and then, with r²SCAN+rVV10, the best at each charge that the defect held. A relaxation stops, often at its first step in the second functional, once it is predicted to gain under 4 meV more in the first or 8 meV in the second, and that gain is counted. One that runs out of steps may have up to 50 meV left. The size correction (after Kumagai and Oba) uses a static permittivity of 13.0 to 18.9 by axis.", "At a charge of −1 or above, the vacancy's holes can bond the anions around it in many ways. So further starting structures brought those anions together, or moved one towards the empty site. The most promising new structures, if any, were also relaxed in r²SCAN+rVV10, and count where it finds them clearly lower. A still lower one isn't ruled out.", "The remaining notes are on the crystal's structure and ground state.", "r²SCAN+rVV10 puts Cu's and Ag's filled d levels too high, so such a compound's gap is typically 0.6 to 1.1 eV too narrow, and can close."], "caution": "Some of these results are doubtful; see the notes after them.", "values": {"host_band_gap_eV": 1.41, "stable_charges": null, "transition_levels": [{"charges": "-1/-2", "above_valence_band_eV": null, "below_conduction_band_eV": null}, {"charges": "-2/-3", "above_valence_band_eV": 0.82, "below_conduction_band_eV": 0.59, "kind": "hole localised at the defect"}], "formation_energy_with_fermi_level_at_valence_band_top_eV": {"+1": 2.09, "-1": null, "-2": 2.44, "-3": 3.26}, "formation_energy_with_fermi_level_in_mid_gap_eV": 1.03, "growth_for_these_energies": {"favours_the_defect": "most", "chemical_potentials_from_elements_at_0_K_eV": {"Sc": -4.93}, "in_equilibrium_with": ["solid BaAg₂Se₂ (structure by analogy)", "solid BaSe₃ from the Materials Project", "solid Ba₂Ag₈Se₇ (structure by analogy)"]}, "opposite_growth": {"chemical_potentials_from_elements_at_0_K_eV": {"Sc": -4.38}, "in_equilibrium_with": ["elemental Ag", "solid BaSc₂Se₄ (structure by analogy)", "solid BaSe from the Materials Project"], "adds_to_formation_energy_eV": 0.55}, "unpaired_electrons": {"-2": 1, "-3": 0}}, "structure": {"cell": {"a": 8.223, "b": 4.133, "c": 9.457, "beta": 107.6}, "sites": [["Ag", "2e", 0.0871, 0.25, 0.0933], ["Ba", "2e", 0.2249, 0.25, 0.7607], ["Sc", "2e", 0.6813, 0.25, 0.6533], ["Se", "2e", 0.1038, 0.25, 0.3732], ["Se", "2e", 0.544, 0.25, 0.3568], ["Se", "2e", 0.7278, 0.25, 0.9533]], "relaxed_in": "r²SCAN+rVV10", "starting_structure": "a calculated one from the Alexandria database"}, "ground_state": {"method": "r²SCAN+rVV10", "program": "our DFT code", "energy_above_hull_meV_per_atom": 0, "magnetic_order": "none"}, "notes_on_the_results": {"notes": ["Aligned by the mean electrostatic potential, HSE06's valence-band top lies 0.29 eV below r²SCAN+rVV10's, and its conduction-band bottom 0.25 eV above r²SCAN+rVV10's, whose gap is 0.87 eV with the supercell's settings. Unless it is said below, a deep level stays put while those edges move, so its depth changes by that edge's shift.", "At the level (−2/−3) the hole is localised on a single Se (one with 2 Ba and 2 Sc neighbours). Its energy is taken from the orbital that it empties, in the distorted cell with that orbital filled, since r²SCAN would spread it out, and moves with the valence-band top from r²SCAN to HSE06. In our tests holes that spread this far over their neighbours came out 0.2 to 0.3 eV too deep in a cell of the usual size.", "At a charge of −3, its 6 nearest Se (at first 2.69 to 2.78 Å away) move by up to 0.3 Å outwards. At a charge of +1, one Se atom nearby moves 2.3 Å, into the empty site, and then has 4 Se at 2.51 to 3.02 Å. At a charge of −2 the defect has the localised hole. 48% of its orbital is on one Se, with 17% in all on two more Se nearby. The first Se's 2 bonds to Sc, of 2.66 Å, lengthen by 0.09 Å, and its 2 bonds to Ba, of 3.17 Å, lengthen by 0.06 Å. Farther out, one Ag at 5.32 Å moves most, by 1.04 Å inwards.", "At a charge of −1 it or the atoms near it can rearrange, but the best such structure that was found misses being stable by 0.13 eV where it comes nearest: its 6 nearest Se (at first 2.69 to 2.78 Å away) move by up to 0.4 Å outwards and 0.6 Å inwards, and two Se have formed a bond of 2.45 Å.", "The following capture's numbers are only for information, and aren't settled, since the carrier is loosely trapped, and in GaN such a one's emission came out 0.8 eV too low. At a charge of −2 the defect can capture an electron from the conduction-band bottom, which frees 0.59 eV. The atoms then move, by 14.9 amu^½ Å in mass-weighted distance, and give 0.13 eV to phonons, so the emission peaks at 0.45 eV. Of that relaxation, 0.06 eV is the correction for the cell's size, mostly for the ions' polarisation beyond it. The motion and its forces are only those within the cell. They relax too little within the cell for the phonons' energy to be told from noise, but by a classical estimate the band is 0.20 eV wide at half its height at 300 K. As it came, that energy is 37 meV, for a Huang–Rhys factor of 3.7, which is only for information. The two states' parabolas cross 0.39 eV up, which is the classical barrier to capture without light. Any error in HSE06's gap passes into these energies.", "These further numbers aren't settled. A state at a charge of 0 isn't counted, since this method can't put a further, loosely held hole on the same footing as the trapped first one. If it is counted, then by r²SCAN+rVV10's own states, at +1, 0, −1, −2 and −3, without the trapped one, (+1/0) lies 0.14 eV above the valence-band top, (0/−1) lies 0.23 eV above the valence-band top, (−1/−3) lies 0.40 eV above the valence-band top and the metastable (−1/−2) lies 0.46 eV above the valence-band top. A carrier in a wide orbital is counted from its band edge there, and moves with it from r²SCAN to HSE06. The energy of so spread a hole depends on the cell. At its one k-point, the perfect crystal's highest filled level lies 0.34 eV below the valence-band top.", "Whether a charge more positive than −1 is stable isn't known, since that turns on an energy that this method can't give.", "These numbers aren't settled, and are only for information. The charges that came out stable are +1, −2 and −3. With the Fermi level at the valence-band top, the formation energy came out at 2.33 eV or less at a charge of −1. A bound isn't a run's energy, but that of the next charge with a weakly bound carrier added. Counted from the valence-band top, the runs put the level (+1/−2) at 0.12 eV.", "With the Fermi level less than 0.33 eV below the conduction-band bottom its energy is below zero, so it would form until it had pushed the Fermi level back.", "At a charge of +1 it has in effect become Se on Sc's site beside a vacancy of Se. No barrier to that change was calculated, so a plain vacancy may persist, with other levels. Only the nearest neighbours are listed, so longer bonds may be left out.", "Another form of this crystal is 4 meV per atom lower, so this one may be unstable to a distortion that this supercell can't hold."]}, "run_times": {"this_property": ["Our DFT code, r²SCAN single point, 2 runs (12 atoms): 12 s (36 k-points) and 22 s (120 k-points) on 4 vCPUs (AMD EPYC).", "Our DFT code, r²SCAN single point with band energies (12 atoms, 80 k-points, bands at 141 k-points): 20 s on 16 vCPUs (AMD EPYC).", "Our DFT code, r²SCAN single point with band energies (12 atoms, 80 k-points, bands at 21 k-points): 25 s on 4 vCPUs (AMD EPYC).", "Our DFT code, HSE06 single point with band energies (12 atoms, 48 k-points, bands at 1 k-point): 3.1 min on 16 vCPUs (AMD EPYC).", "Our DFT code, r²SCAN single point with band energies (12 atoms, 70 k-points, bands at 4 k-points): 17 s on 4 vCPUs (AMD EPYC).", "Our DFT code, r²SCAN DFPT Γ-point phonons, permittivity and Born charges with their ground state (12 atoms, 80 k-points, further k-points of its own for the field's response): 2.4 min on 16 vCPUs (AMD EPYC).", "pydefect, finite-size charge corrections, 46 runs: 2 to 5 s each on 4 vCPUs (AMD EPYC), summing to 2.0 min.", "Its runs, timed or not, include those on the perfect crystal, and any on an element, but not those behind its hull of competing phases."]}}